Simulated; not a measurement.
{"formula": "C15H16INO3", "space_group": "P2_1", "property": "electric field gradients and quadrupole couplings", "method": {"name": "r²SCAN+rVV10", "program": "dft", "known_error": "In our tests on 74 crystals, 83 quadrupole couplings of various elements lay typically 10% from the measured ones, and within 25% four times in five, though small ones can be far off."}, "notes": ["The gradients are for atoms at rest. Vzz is the tensor's principal value of largest size. A coupling is the size of eQVzz/h, for the isotope's tabulated quadrupole moment Q (Stone, IAEA, INDC(NDS)-0833, 2021). A site's number counts its element's sites in the structure's order.", "Spin–orbit coupling is left out, which can move the gradients at and beside I. In our tests it moved some heavy elements' by next to nothing, and Bi's in Bi₂Se₃ by over half.", "Our tests had no ²H, and no ¹⁴N in a molecule. Where water or a CH₃, NH₃ or NH₄ group turns, a measured coupling is an average, and can be far smaller.", "The remaining notes are on the crystal's structure and ground state.", "In a crystal of molecules, the gap in r²SCAN+rVV10 was typically 35 to 45% narrower than by G₀W₀ in our tests.", "With spin–orbit coupling a gap in r²SCAN+rVV10 is usually too narrow, so it needn't be nearer the real one than the gap without."], "caution": "Some of these results are doubtful; see the notes after them.", "values": {"sites": {"C1": {"Vzz_1e21_V_per_m2": 1.07, "asymmetry": 0.9}, "C2": {"Vzz_1e21_V_per_m2": 0.61, "asymmetry": 0.28}, "C3": {"Vzz_1e21_V_per_m2": 3.01, "asymmetry": 0.1}, "C4": {"Vzz_1e21_V_per_m2": 3.03, "asymmetry": 0.08}, "C5": {"Vzz_1e21_V_per_m2": 3.04, "asymmetry": 0.13}, "C6": {"Vzz_1e21_V_per_m2": 1.76, "asymmetry": 0.47}, "C7": {"Vzz_1e21_V_per_m2": 2.74, "asymmetry": 0.13}, "C8": {"Vzz_1e21_V_per_m2": 2.91, "asymmetry": 0.09}, "C9": {"Vzz_1e21_V_per_m2": 2.52, "asymmetry": 0.58}, "C10": {"Vzz_1e21_V_per_m2": 3.66, "asymmetry": 0.5}, "C11": {"Vzz_1e21_V_per_m2": 4.82, "asymmetry": 0.31}, "C12": {"Vzz_1e21_V_per_m2": 2.07, "asymmetry": 0.43}, "C13": {"Vzz_1e21_V_per_m2": -2.48, "asymmetry": 0.73}, "C14": {"Vzz_1e21_V_per_m2": 3.28, "asymmetry": 0.93}, "C15": {"Vzz_1e21_V_per_m2": 3.09, "asymmetry": 0.35}, "H1": {"Vzz_1e21_V_per_m2": 2.76, "asymmetry": 0.03, "isotope": "2H", "quadrupole_coupling_size_MHz": 0.191, "highest_NQR_line_MHz": 0.145}, "H2": {"Vzz_1e21_V_per_m2": 2.84, "asymmetry": 0.03, "isotope": "2H", "quadrupole_coupling_size_MHz": 0.196, "highest_NQR_line_MHz": 0.148}, "H3": {"Vzz_1e21_V_per_m2": 2.87, "asymmetry": 0.06, "isotope": "2H", "quadrupole_coupling_size_MHz": 0.198, "highest_NQR_line_MHz": 0.152}, "H4": {"Vzz_1e21_V_per_m2": 2.78, "asymmetry": 0.07, "isotope": "2H", "quadrupole_coupling_size_MHz": 0.192, "highest_NQR_line_MHz": 0.148}, "H5": {"Vzz_1e21_V_per_m2": 2.86, "asymmetry": 0.05, "isotope": "2H", "quadrupole_coupling_size_MHz": 0.197, "highest_NQR_line_MHz": 0.151}, "H6": {"Vzz_1e21_V_per_m2": 2.78, "asymmetry": 0.03, "isotope": "2H", "quadrupole_coupling_size_MHz": 0.192, "highest_NQR_line_MHz": 0.146}, "H7": {"Vzz_1e21_V_per_m2": 2.86, "asymmetry": 0.05, "isotope": "2H", "quadrupole_coupling_size_MHz": 0.198, "highest_NQR_line_MHz": 0.151}, "H8": {"Vzz_1e21_V_per_m2": 2.76, "asymmetry": 0.02, "isotope": "2H", "quadrupole_coupling_size_MHz": 0.191, "highest_NQR_line_MHz": 0.144}, "H9": {"Vzz_1e21_V_per_m2": 2.8, "asymmetry": 0.03, "isotope": "2H", "quadrupole_coupling_size_MHz": 0.194, "highest_NQR_line_MHz": 0.146}, "H10": {"Vzz_1e21_V_per_m2": 2.73, "asymmetry": 0.05, "isotope": "2H", "quadrupole_coupling_size_MHz": 0.189, "highest_NQR_line_MHz": 0.144}, "H11": {"Vzz_1e21_V_per_m2": 2.86, "asymmetry": 0.07, "isotope": "2H", "quadrupole_coupling_size_MHz": 0.198, "highest_NQR_line_MHz": 0.152}, "H12": {"Vzz_1e21_V_per_m2": 2.75, "asymmetry": 0.07, "isotope": "2H", "quadrupole_coupling_size_MHz": 0.19, "highest_NQR_line_MHz": 0.146}, "H13": {"Vzz_1e21_V_per_m2": 2.78, "asymmetry": 0.08, "isotope": "2H", "quadrupole_coupling_size_MHz": 0.192, "highest_NQR_line_MHz": 0.148}, "H14": {"Vzz_1e21_V_per_m2": 2.83, "asymmetry": 0.12, "isotope": "2H", "quadrupole_coupling_size_MHz": 0.195, "highest_NQR_line_MHz": 0.152}, "H15": {"Vzz_1e21_V_per_m2": 2.73, "asymmetry": 0.06, "isotope": "2H", "quadrupole_coupling_size_MHz": 0.189, "highest_NQR_line_MHz": 0.144}, "H16": {"Vzz_1e21_V_per_m2": 2.66, "asymmetry": 0.05, "isotope": "2H", "quadrupole_coupling_size_MHz": 0.184, "highest_NQR_line_MHz": 0.14}, "O1": {"Vzz_1e21_V_per_m2": 15.4, "asymmetry": 0.68, "isotope": "17O", "quadrupole_coupling_size_MHz": 9.51, "highest_NQR_line_MHz": 2.65}, "O2": {"Vzz_1e21_V_per_m2": -16.0, "asymmetry": 0.03, "isotope": "17O", "quadrupole_coupling_size_MHz": 9.92, "highest_NQR_line_MHz": 2.97}, "O3": {"Vzz_1e21_V_per_m2": -13.7, "asymmetry": 0.26, "isotope": "17O", "quadrupole_coupling_size_MHz": 8.5, "highest_NQR_line_MHz": 2.52}, "N": {"Vzz_1e21_V_per_m2": -8.16, "asymmetry": 0.05, "isotope": "14N", "quadrupole_coupling_size_MHz": 4.03, "highest_NQR_line_MHz": 3.08}, "I": {"Vzz_1e21_V_per_m2": 111, "asymmetry": 0.09, "Vzz_axis": "towards a neighbouring C", "isotope": "127I", "quadrupole_coupling_size_MHz": 1850, "highest_NQR_line_MHz": 554}}}, "structure": {"cell": {"a": 7.945, "b": 7.37, "c": 12.353, "beta": 99.56}, "sites": [["C", "2a", 0.0007, 0, 0.197], ["C", "2a", 0.1399, 0.383, 0.8669], ["C", "2a", 0.0949, 0.3694, 0.4498], ["C", "2a", 0.1549, 0.3775, 0.562], ["C", "2a", 0.1438, 0.5019, 0.3809], ["C", "2a", 0.1018, 0.0944, 0.1206], ["C", "2a", 0.2661, 0.515, 0.6052], ["C", "2a", 0.2523, 0.6411, 0.4243], ["C", "2a", 0.3149, 0.6478, 0.5367], ["C", "2a", 0.2521, 0.0145, 0.0812], ["C", "2a", 0.3283, 0.9818, 0.584], ["C", "2a", 0.278, 0.179, 0.1566], ["C", "2a", 0.4032, 0.8834, 0.7603], ["C", "2a", 0.3651, 0.1662, 0.2715], ["C", "2a", 0.4282, 0.8057, 0.5795], ["H", "2a", 0.0544, 0.6036, 0.7559], ["H", "2a", 0.0842, 0.2793, 0.9133], ["H", "2a", 0.0109, 0.2599, 0.4165], ["H", "2a", 0.0214, 0.1754, 0.0588], ["H", "2a", 0.116, 0.2758, 0.6162], ["H", "2a", 0.0844, 0.9181, 0.2565], ["H", "2a", 0.0968, 0.4976, 0.2932], ["H", "2a", 0.2294, 0.4637, 0.9243], ["H", "2a", 0.2126, 0.3122, 0.8122], ["H", "2a", 0.2106, 0.9873, 0.5253], ["H", "2a", 0.3151, 0.5167, 0.6925], ["H", "2a", 0.2892, 0.7457, 0.3709], ["H", "2a", 0.2732, 0.0375, -0.0021], ["H", "2a", 0.3067, 0.3007, 0.1143], ["H", "2a", 0.4066, 0.1007, 0.5758], ["H", "2a", 0.4704, 0.3243, 0.4692], ["O", "2a", 0.2866, 0.9827, 0.6938], ["O", "2a", 0.3282, 0.0616, 0.3402], ["O", "2a", 0.4117, 0.8786, 0.8585], ["N", "2a", 0.5027, 0.7899, 0.6955], ["I", "2a", 0.3528, 0.7546, 0.1288]], "relaxed_in": "r²SCAN+rVV10", "starting_structure": "a measured one from the Crystallography Open Database"}, "ground_state": {"method": "r²SCAN+rVV10", "program": "dft", "energy_above_hull_meV_per_atom": 228, "magnetic_order": "none"}, "notes_on_the_results": {"notes": ["Among the atoms of I, Vzz lies along 2 different directions.", "By Löwdin's projections, I's p orbital along the axis of Vzz holds 1.11 electrons, and the two across it 1.95 each on average. These counts move charge from anions to cations, so they compare only between sites with like neighbours, and to about 0.03 electron. In our tests such counts followed large changes of a gradient, but not always those of about 10%.", "Where the asymmetry is near 1, Vzz's sign and axis say little.", "The remaining notes are on the crystal's structure and ground state.", "The crystal's relaxation moved far from the starting structure.", "Its volume ends 7% smaller than in the measured structure from which it began. The calculation leaves out thermal and zero-point expansion."]}, "run_times": {"this_property": ["r²SCAN+rVV10 single point with electric field gradients (72 atoms, 60 k-points): 23 s on 16 vCPUs (AMD EPYC).", "r²SCAN+rVV10 single point (72 atoms, 60 k-points): 55 s on 16 vCPUs (AMD EPYC).", "Together these used 21 vCPU-minutes."]}}